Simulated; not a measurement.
{"material": "amorphous Si₅₈Al₃₀Zr₁₂ oxide", "nominal_atomic_percent": {"Al": 10.53, "O": 64.91, "Si": 20.35, "Zr": 4.21}, "how_its_cells_were_made": "The learned potential PET-MAD-S 1.6 cooled 6 melts of about 98 atoms (starting temperature 4000 to 4400 K) at 88 to 98 K/ps, with its pressure corrected to DFT's, to 45% of their starting temperature, and then to 300 K in a few ps. VASP, in r²SCAN+rVV10 without spin, then relaxed each glass's atoms and volume at 0 K. Springs kept the hot anions from pairing. So fast a quench leaves more disorder than a real glass has, and the composition may really crystallise or unmix.", "cell": "Number 6 of 6. One cell's values scatter about the glass's.", "atoms_in_the_cell": {"Al": 10, "O": 63, "Si": 20, "Zr": 4}, "structure": {"method": "A learned potential's quench, last relaxed in r²SCAN+rVV10 by our DFT code.", "cubic_cell_side_angstrom": 11.295, "positions_angstrom": {"Al": [[10.44, 6.49, 2.77], [9.95, 4.36, 0.45], [11.17, 0.52, 6.78], [7.97, 11.24, 1.47], [9.22, 9.75, 7.64], [3.57, 11.11, 1.76], [7.0, 5.29, 3.0], [6.53, 2.83, 4.93], [8.98, 1.7, 9.06], [6.04, 8.98, 2.71]], "O": [[9.11, 3.28, 1.51], [7.67, 9.52, 2.13], [9.86, 0.96, 10.38], [4.8, 4.5, 7.46], [0.64, 1.93, 2.72], [0.4, 7.94, 8.71], [5.22, 7.66, 2.05], [2.13, 8.18, 10.62], [3.34, 6.09, 3.03], [9.56, 1.08, 7.36], [7.41, 3.57, 3.59], [3.02, 2.55, 6.78], [10.05, 8.22, 2.61], [7.4, 1.15, 8.52], [11.17, 3.66, 10.71], [6.14, 8.82, 4.41], [0.29, 6.14, 5.84], [6.5, 7.34, 6.71], [9.68, 2.36, 3.98], [9.18, 8.02, 7.09], [0.29, 1.08, 5.21], [7.29, 1.65, 5.83], [5.6, 5.04, 2.02], [2.43, 10.72, 9.96], [3.19, 1.26, 2.59], [10.83, 10.04, 6.86], [5.6, 9.33, 10.61], [1.27, 5.81, 10.3], [2.41, 9.97, 1.22], [8.13, 6.18, 1.98], [5.21, 10.36, 1.82], [1.53, 3.72, 8.61], [9.68, 4.32, 6.41], [4.3, 0.41, 0.04], [4.94, 3.3, 5.11], [9.76, 5.54, 4.07], [2.53, 6.74, 8.21], [1.97, 1.48, 0.35], [3.53, 6.11, 0.59], [1.01, 1.19, 7.91], [2.96, 5.03, 5.85], [9.43, 9.94, 9.34], [10.93, 5.55, 1.35], [7.9, 10.47, 6.76], [0.22, 10.02, 10.97], [8.15, 5.74, 7.96], [0.39, 3.76, 4.72], [7.86, 1.18, 2.61], [1.75, 8.26, 5.67], [2.21, 3.72, 1.74], [8.88, 7.93, 0.25], [6.59, 6.14, 4.43], [4.97, 7.27, 9.11], [9.43, 10.39, 0.84], [10.73, 5.3, 8.58], [9.0, 3.38, 8.84], [6.59, 6.87, 11.12], [4.34, 7.21, 5.54], [8.78, 5.32, 10.88], [0.93, 6.56, 3.17], [6.96, 0.16, 0.11], [3.2, 1.85, 9.27], [7.4, 8.13, 8.97]], "Si": [[10.11, 10.68, 10.56], [2.13, 2.3, 8.1], [7.84, 7.27, 7.66], [6.13, 7.91, 9.98], [9.36, 4.65, 7.99], [2.01, 2.13, 1.88], [2.92, 0.87, 10.47], [5.6, 10.67, 0.16], [3.93, 3.79, 6.27], [0.5, 4.53, 9.55], [1.62, 7.19, 9.46], [7.88, 0.76, 7.03], [10.65, 4.92, 5.26], [8.07, 6.49, 0.37], [4.53, 6.22, 1.86], [8.59, 2.6, 2.83], [5.93, 7.41, 5.15], [11.28, 2.25, 4.18], [1.78, 9.7, 11.05], [9.1, 8.86, 1.53]], "Zr": [[4.33, 6.4, 7.48], [1.8, 5.6, 1.48], [0.18, 8.04, 6.77], [2.26, 6.57, 4.74]]}}, "density": {"method": "The volume that VASP's r²SCAN+rVV10 gave after the learned potential's quench.", "known_error": "It was 4% from the measured density (root mean square) in 45 oxide glasses and dense films.", "g_per_cm3": 2.54}, "thermal_conductivity": {"method": "Calculated by the harmonic theory of Allen and Feldman, in r²SCAN+rVV10 without spin, by our plane-wave PAW DFT code. That relaxed the cell's atoms again at its volume, to 0.003 eV/Å, and found its force constants by perturbation theory, at 500 eV and Γ. They were interpolated to 4×4×4 wavevectors, with the long-ranged forces of the Born charges. A mode's diffusivity sums its couplings to the others by the heat flux, and we gave that sum's delta function a Gaussian's standard deviation of 1.5 meV, which is four spacings of the lower half of the modes. The modes have Bose–Einstein statistics, and the structure is frozen at every temperature. Anharmonicity, the long free paths of sound waves, any electrons' heat and a film's interfaces are left out.", "known_error": "It usually reads low, and it failed its check on films. For about 55 bulk oxide glasses at room temperature, it gave a median 0.8 of the measured value, and 0.65 to 1.1 for eight in ten. About a quarter of those were measured as diffusivities, which we multiplied by our own heat capacities. For 19 oxide and nitride films the median was 0.8 too, but that range was 0.5 to 1.6, and it predicted the changes between one laboratory's films no better than assuming none. In–Zn and In–Ga–Zn oxides read 0.45 to 0.75, and no oxide of Hf or Zr could be checked. Other temperatures are nearly unchecked, and the cold values can be much lower still, as Si₃N₄'s was at 100 K.", "at_300_k_w_per_m_k": 0.821, "along_x_y_and_z_at_300_k_w_per_m_k": [0.785, 0.869, 0.808], "by_temperature_w_per_m_k": {"100 K": 0.412, "150 K": 0.57, "200 K": 0.681, "250 K": 0.761, "300 K": 0.821, "400 K": 0.904, "500 K": 0.956, "600 K": 0.991}}, "dielectric_response": {"method": "Perturbation theory in r²SCAN+rVV10 by our DFT code, on a shifted 2×2×2 mesh, with the ions' part from the harmonic modes at Γ. One soft mode can dominate that part in a cell.", "known_error": "These weren't themselves checked against measurements. In 356 oxide cells both constants were a median 2% above those of a method in VASP, whose static constant erred by about 25% against measured oxides. That one was 1.6 to 1.8 times too high for five of nine films with much La or Zr, and only 0.4 to 0.6 of the four highest measured constants, those of Nb₂O₅, SrTa₂O₆, LaLuO₃ and a bismuth borate.", "electronic_dielectric_constant": 2.38, "static_dielectric_constant": 5.19, "mean_born_charges_e": {"Al": 2.66, "O": -1.69, "Si": 3.17, "Zr": 4.15}}, "run_times": ["r²SCAN+rVV10 relaxation, perturbation theory with a field and Allen–Feldman sums in our DFT code (97 atoms): 468 s on 16 vCPUs (AMD EPYC)."]}